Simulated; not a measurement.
{"formula": "Hf2AuP", "space_group": "R-3m", "property": "electric field gradients and quadrupole couplings", "method": {"name": "r²SCAN", "program": "dft", "known_error": "These runs use's own PAW data, which differ from the ground state's."}, "notes": ["The gradients are for atoms at rest. Vzz is the tensor's principal value of largest size. A coupling is the size of eQVzz/h, for the isotope's tabulated quadrupole moment Q (Stone, IAEA, INDC(NDS)-0833, 2021).", "Spin–orbit coupling is left out, which can move the gradients at and beside Hf and Au. In our tests it moved some heavy elements' by next to nothing, and Bi's in Bi₂Se₃ by over half."], "caution": "Some of these results are doubtful; see the notes after them.", "values": {"sites": {"Hf": {"Vzz_1e21_V_per_m2": 4.52, "asymmetry": 0.0, "isotope": "177Hf", "quadrupole_coupling_size_MHz": 368, "highest_NQR_line_MHz": 78.9}, "Au": {"Vzz_1e21_V_per_m2": -36.1, "asymmetry": 0.0, "Vzz_axis": "along c", "isotope": "197Au", "quadrupole_coupling_size_MHz": 477, "highest_NQR_line_MHz": 239}, "P": {"Vzz_1e21_V_per_m2": 0.1, "asymmetry": 0.0}}}, "structure": {"cell": {"a": 3.578, "c": 20.922}, "sites": [["Hf", "6c", 0, 0, 0.2381], ["Au", "3a", 0, 0, 0], ["P", "3b", 0, 0, 0.5]], "relaxed_in": "r²SCAN", "starting_structure": "a calculated one from the Alexandria database"}, "ground_state": {"method": "r²SCAN", "program": "dft", "energy_above_hull_meV_per_atom": 106, "magnetic_order": "none"}, "notes_on_the_results": {"notes": ["By Löwdin's projections in the DFT code, Au's d orbitals hold 9.55 electrons, and dxy + dx²−y² − (dxz + dyz)/2 − dz² is +0.06, with z along the axis of Vzz. These counts move charge from anions to cations, so they compare only between sites with like neighbours, and to about 0.03 electron. A positive imbalance makes Vzz more positive, but uneven p orbitals, which aren't counted, often outweigh it.", "The gradient at Au is less sure than the known error says. Those of linear gold(I) were 11 to 38% too small, and those of square-planar gold(III) up to 1.9 mm/s off, most of all where the measured one is near zero.", "At Hf and P, a coarser mesh of k-points may change the gradient by up to a quarter, or by 0.04 × 10²¹ V/m² where it is small."]}, "run_times": {"this_property": ["r²SCAN single point with electric field gradients (4 atoms, 16,384 k-points): 1.8 min on 4 vCPUs (Intel Xeon).", "r²SCAN single point with electric field gradients on a coarser k-mesh as a check (4 atoms, 6,125 k-points): 83 s on 4 vCPUs (Intel Xeon).", "r²SCAN single point (4 atoms, 3,200 k-points): 49 s on 4 vCPUs (Intel Xeon).", "Together these used 16 vCPU-minutes."]}}